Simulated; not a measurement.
{"formula": "Ni3CuZn4", "space_group": "I4/mmm", "property": "orbital make-up of the electronic states", "method": {"name": "r²SCAN, with Löwdin's projections of the states", "program": "our DFT code", "known_error": "In our tests on 61 crystals, our DFT code and VASP agreed within 0.05 eV on a centre and 1 point on a share nine times in ten, but another choice of orbitals often changes a share by 10 to 60% of itself, and typically moves a centre by 0.1 eV, or by 0.3 for an early metal's d and 0.7 for a metal's p."}, "notes": ["Our DFT code projects the states on free atoms' orbitals, made orthogonal by Löwdin's method, and our own script averages over energy, so counts and shares are approximate.", "A shell's centre is the mean energy of the middle 80% of its filled states, over all its element's atoms, and its marks are the means around their 10% and 90% points. Its count includes its share of the bonds, so a formally empty shell has one too.", "In our tests against measurement (in arXiv:1505.05245 and arXiv:2007.11150), r²SCAN put the d states of Zn and Cd 1.6 to 3.2 eV too high.", "Energies are from the Fermi level, and states are counted down to −12 eV, or −17 for Zn 3d. A shell may have gaps between its marks, so its centre is a mean and needn't be a level. Weight in a distant band can pull a mark far out, and the centre too.", "Densities of states are of both spins, and are converged to about 5%, except beside narrow peaks and in dips. Those at the Fermi level are averaged over about 0.1 eV, so beside a steep edge they take in its tail."], "caution": "Some of these results are doubtful; see the notes after them.", "structure": {"cell": {"a": 3.741, "c": 13.46}, "sites": [["Ni", "2a", 0, 0, 0], ["Ni", "4e", 0, 0, 0.2487], ["Cu", "2b", 0, 0, 0.5], ["Zn", "8g", 0, 0.5, 0.1275]], "relaxed_in": "r²SCAN", "starting_structure": "a calculated one from the Alexandria database"}, "values": {"filled_shells": {"Ni 3d": {"electrons_per_atom": 9.1, "centre_eV": -1.8, "lower_mark_eV": -3.4, "upper_mark_eV": -1.0}, "Cu 3d": {"electrons_per_atom": 9.8, "centre_eV": -3.49, "lower_mark_eV": -4.6, "upper_mark_eV": -2.3}, "Zn 3d": {"electrons_per_atom": 10.0, "centre_eV": -7.58, "lower_mark_eV": -8.1, "upper_mark_eV": -6.9}}, "states_at_the_fermi_level_per_eV_per_atom": 0.29, "mean_states_per_eV_per_atom_in_ranges_from_the_fermi_level": {"−1.5 to 0 eV": 1.08, "−0.3 to 0 eV": 0.31, "0 to 0.3 eV": 0.36, "0 to 1.5 eV": 0.32}, "shares_at_the_fermi_level_percent": {"Ni 3d": 43, "Cu 3d": 4, "Zn 3d": 2, "the rest": 52}, "states_at_the_fermi_level_per_eV_per_atom_of_its_element": {"Ni 3d": 0.34, "Cu 3d": 0.082, "Zn 3d": 0.009}}, "ground_state": {"method": "r²SCAN", "program": "our DFT code", "energy_above_hull_meV_per_atom": 3, "magnetic_order": "none"}, "notes_on_the_results": {"notes": ["Within 1.5 eV of the Fermi level the density of states, per eV and atom and averaged over about 0.1 eV, is highest (2.79) at −1.25 eV. It stays above half of that from −1.83 to −1.02 eV, which reaches beyond those 1.5 eV. Within 1.5 eV of the Fermi level it is lowest (0.24) at +1.35 eV.", "The rest of the states lies in shells that aren't named, such as most elements' outer s, or in no orbital, as between the atoms. At the Fermi level it is so large that the named shells are a poor description. Most metals' empty p shells aren't projected on, so their neighbours' counts and shares take in part of that weight.", "The remaining notes are on the crystal's structure and ground state.", "The crystal's relaxation moved far from the starting structure."]}, "run_times": {"this_property": ["Our DFT code, r²SCAN single point with density of states (8 atoms, 10×10×10 k-mesh, 18×18×18 k-mesh for the density of states): 15 s on 16 vCPUs (AMD EPYC)."]}}